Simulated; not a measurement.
{"formula": "Ba3V2O8", "space_group": "R-3m", "property": "relaxed structure and ground state", "method": {"name": "MS2", "program": "VASP 6.6.1", "in_general": "The crystal is relaxed with density functional theory in VASP, a plane-wave PAW code, using MS2, a meta-GGA functional, with spin. DFT starts from a learned potential's guess (PET-MAD or PET-OMat) where that lies near the starting structure, and from the starting structure too where the guess goes far. A few collinear magnetic orders are tried wherever a moment survives, and the relaxation keeps the starting symmetry unless such an order lowers it. All this is at 0 K, for perfectly ordered crystals, without zero-point energy, spin–orbit coupling, a Hubbard U or long-range dispersion forces. VASP gives the energies, forces and stresses, and our own optimiser moves the atoms and the cell, with the stress corrected for the finite cutoff. In our tests, runs on one structure settled in states up to 0.17 eV per atom apart, and volumes were up to 8% too small."}, "structure": {"cell": {"a": 5.78, "c": 21.307}, "sites": [["Ba", "3a", 0, 0, 0], ["Ba", "6c", 0, 0, 0.2054], ["V", "6c", 0, 0, 0.4073], ["O", "6c", 0, 0, 0.3275], ["O", "18h", 0.1615, 0.8385, 0.5656]], "relaxed_in": "MS2", "starting_structure": "a measured one from the Crystallography Open Database", "before_relaxation": {"space_group": "R-3m", "cell": {"a": 5.773, "c": 21.339}, "sites": [["Ba", "3a", 0, 0, 0], ["Ba", "6c", 0, 0, 0.2051], ["V", "6c", 0, 0, 0.4073], ["O", "6c", 0, 0, 0.3282], ["O", "18h", 0.1616, 0.8384, 0.5655]]}}, "values": {"volume_Å3_per_atom": 15.81, "density_g_per_cm3": 5.19, "formation_energy_eV_per_atom": -2.984, "band_gap_eV": 4.12, "least_direct_gap_eV": 4.29, "magnetic_order": "none"}, "measured": ["Measured at an unlisted temperature: a = 5.773 Å and c = 21.339 Å (Solid State Sciences 10, 370, 2008; COD 9017819). The relaxed volume is 0.1% larger. In the measured cell, the relaxed fractional coordinates put every atom within 0.02 Å of its measured place."], "notes_on_the_results": {"notes": ["Relaxed Ba₃V₂O₈: space group R-3m, 13 atoms in the primitive cell, 15.81 Å³ per atom, 5.19 g/cm³", "Neighbours: Ba1 has 12 O (6 at 2.76 and 6 at 3.34 Å). Ba2 has 10 O (1 at 2.60, 3 at 2.81 and 6 at 2.95 Å). V has 4 O (1 at 1.70 and 3 at 1.72 Å) [VO₄ tetrahedron]. O1 has 1 V at 1.70 Å and 4 Ba (1 at 2.60 and 3 at 3.34 Å). O2 has 1 V at 1.72 Å and 4 Ba (1 at 2.76, 1 at 2.81 and 2 at 2.95 Å). The shortest Ba–V distance is 3.53 Å, Ba–Ba 3.72 Å and V–V 3.95 Å.", "Formation energy: −2.984 eV per atom, from bcc Ba (space group Im-3m), bcc V (space group Im-3m) and O₂ molecules.", "Magnetism: no moments survive from a start with parallel spins.", "Band gap (MS2): 4.12 eV, indirect, from the zone-boundary point k = (0, 0, 1.5) to the zone-boundary point k = (0.5, 0, 0.5). The least direct gap is 4.29 eV, at the zone-boundary point k = (0.5, 0, 0.5). Here k is in the reciprocal axes of the conventional cell."]}, "run_times": {"this_calculation": ["VASP, MS2 single point, 2 runs (13 atoms): 7.0 min (108 k-points) and 7.0 min (25 k-points, spin-polarised, light settings) on 4 vCPUs (AMD EPYC).", "The learned potential PET-OMat, finite-difference Hessian to precondition DFT's relaxation (13 atoms): 17 s on 4 vCPUs (AMD EPYC).", "VASP, MS2 relaxation (13 atoms, 25 k-points, 3 steps): 4.1 min on 16 vCPUs (AMD EPYC).", "VASP, MS2 single point with band energies (13 atoms, 4×4×4 k-mesh, bands at 95 k-points): 8.8 min on 16 vCPUs (AMD EPYC).", "Together these used 4.4 vCPU-hours."]}}